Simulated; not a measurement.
{"formula": "Mg2Ni2Sn", "space_group": "C2/c", "property": "optical response and colour of a metal", "method": {"name": "r²SCAN", "program": "dft", "known_error": "In our tests on 21 metals, its reflectance near 633 nm missed the measured one by 4 percentage points in the median, but by 19 to 28 in copper, TiN and AuAl₂, and in an earlier test by 38 in VN."}, "notes": ["The spectrum is that of independent particles, without local fields or spin–orbit coupling. The free electrons' damping isn't calculated, but taken as 0.1 eV. The transitions between bands are smeared by 0.1 eV, and their lifetimes, which would smooth peaks and dips, are left out.", "A reflectance is a flat surface's at normal incidence, and the colour is that of its mirror reflection in daylight. They and ε are means over polarisations. The film is free-standing and has that mean ε, and the sunlight is AM1.5G. The sphere is far smaller than the wavelength, and a value for a range is a mean over photon energy.", "The lowest plasmon is taken as the first energy at which ε₁ rises through zero with an ε₂ under 2, or under 5 if that zero is sharp. The strongest peak of energy loss can lie far higher. Over 8 eV ε₁ often grazes zero, so the plasmon can be many eV wide, and another zero could have counted. Its energy hasn't been tested against measurement."], "values": {"unscreened_plasma_energy_of_free_electrons_eV": 4.26, "least_unscreened_plasma_energy_over_polarisations_eV": 3.6, "polarisation_of_plasmon_and_onset": "in the direction in which the crystal conducts best", "lowest_plasmon_eV": 14.1, "interband_onset_eV": null, "reflectance_percent": {"450 nm": 53, "550 nm": 56, "633 nm": 59, "650 nm": 59}, "permittivity_at_633_nm": {"ε1": -4.5, "ε2": 20}, "interband_ε2": {"0.5 eV": 41, "0.75 eV": 48, "1 eV": 37, "1.25 eV": 32, "1.5 eV": 24, "2 eV": 20, "3 eV": 13, "5 eV": 6.3}, "plasmonic_quality_−ε1/ε2_at_633_nm": 0.22, "colour_CIELAB": {"L*": 80, "a*": 2, "b*": 3, "C*": 3}, "sunlight_absorbed_by_an_opaque_piece_percent": 39, "daylight_through_a_10_nm_film_percent": 25, "width_of_hyperbolic_range_eV": 0.0, "absorption_of_a_small_sphere_in_water_um2_per_um3": {"400 to 700 nm": 16, "700 to 1350 nm": 4.8}, "mean_interband_ε2_from_800_to_2500_nm": 37}, "structure": {"cell": {"a": 9.143, "b": 5.072, "c": 7.385, "beta": 104.09}, "sites": [["Mg", "8f", 0.1566, 0.1479, 0.152], ["Ni", "8f", 0.135, 0.3532, 0.4958], ["Sn", "4e", 0, 0.6702, 0.25]], "relaxed_in": "r²SCAN", "starting_structure": "a calculated one from the Alexandria database"}, "ground_state": {"method": "r²SCAN", "program": "dft", "energy_above_hull_meV_per_atom": 59, "magnetic_order": "none"}, "notes_on_the_results": {"notes": ["The free electrons' plasma energy is 4.26 eV (5.1 nearly perpendicular to the ab plane, 3.9 along b and 3.6 at 3° from a). The plasmon is given for light polarised in the direction in which the crystal conducts best. With the transitions between bands, the lowest plasmon lies at 14.10 eV, where that polarisation's ε₁ rises through zero and ε₂, with the free electrons' part, is 0.62.", "For light polarised in the direction in which the crystal conducts best, the ε₂ of the transitions between bands is already over 1 at 0.3 eV, the lowest energy that is looked at, so no onset is given. A clear window, in which it stays under 1 just above the plasmon, is looked for only where the plasmon lies under 5 eV.", "At 633 nm, by axis, ε is −9.7 + 20i at 4° from c, −3.9 + 19i along b and 0.29 + 23i nearly perpendicular to the bc plane. Depending on the polarisation, the reflectance runs from 57 to 63%, a contrast of 6 points.", "The absorption of a small sphere of it in water has no strong, clear peak between 0.5 and 5 eV, but rises to 85 μm² per μm³ by 5 eV. The sphere's plasmon needs ε₁ near −3.5 and a small ε₂.", "From 0.72 eV to 1.36 eV, ε₁ is negative for one polarisation and positive for another, and that is the widest of several such stretches. But to count as hyperbolic it has to be larger in size than ε₂ in both, and no such range is 0.05 eV wide. Within that stretch it comes nearest at 0.96 eV, where ε is −28 + 46i along c and 16 + 32i perpendicular to the bc plane.", "The remaining notes are on the crystal's structure and ground state.", "Another structure of this formula, one from Alexandria in space group Immm, lies 6 meV per atom below the crystal."]}, "run_times": {"this_property": ["r²SCAN single point with independent-particle optics (10 atoms, 405 k-points, 142 bands, k·p interpolation between the k-points): 57 s on 16 vCPUs (AMD EPYC)."]}}